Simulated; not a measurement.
{"formula": "YbCu", "space_group": "Pnma", "property": "optical response and colour of a metal", "method": {"name": "r²SCAN", "program": "dft", "known_error": "In our tests on 21 metals, its reflectance near 633 nm missed the measured one by 4 percentage points in the median, but by 19 to 28 in copper, TiN and AuAl₂, and in an earlier test by 38 in VN."}, "notes": ["The spectrum is that of independent particles, without local fields or spin–orbit coupling. The free electrons' damping isn't calculated, but taken as 0.1 eV. The transitions between bands are smeared by 0.1 eV, and their lifetimes, which would smooth peaks and dips, are left out.", "A reflectance is a flat surface's at normal incidence, and the colour is that of its mirror reflection in daylight. They and ε are means over polarisations. The film is free-standing and has that mean ε, and the sunlight is AM1.5G. The sphere is far smaller than the wavelength, and a value for a range is a mean over photon energy.", "r²SCAN puts the filled d bands of Cu too high, so any transitions from them begin too low, in a true metal by some tenths of an eV. Correlation, which makes the electrons of a narrow f band heavier, is left out, so the real plasma energies are probably lower. r²SCAN misplaces the f levels of Yb, so the transitions from or to them are unreliable.", "The lowest plasmon is taken as the first energy at which ε₁ rises through zero with an ε₂ under 2, or under 5 if that zero is sharp. The strongest peak of energy loss can lie far higher.", "The remaining notes are on the crystal's structure and ground state.", "r²SCAN binds trivalent Yb too weakly, by about 0.6 eV for each Yb atom beyond its usual error, and divalent YbCl₂ by 0.4, in our tests against measurement. It also puts Yb's filled 4f levels too high, which narrows the gap of a compound of divalent Yb or closes it."], "caution": "The crystal's structure or ground state is in some doubt; see the notes after the results.", "structure": {"cell": {"a": 7.36, "b": 4.189, "c": 5.586}, "sites": [["Yb", "4c", 0.1798, 0.25, 0.1279], ["Cu", "4c", 0.0323, 0.25, 0.6142]], "relaxed_in": "r²SCAN", "starting_structure": "a measured one from the Crystallography Open Database"}, "values": {"unscreened_plasma_energy_of_free_electrons_eV": 3.44, "least_unscreened_plasma_energy_over_polarisations_eV": 2.84, "polarisation_of_plasmon_and_onset": "along b", "lowest_plasmon_eV": 6.91, "interband_onset_eV": null, "reflectance_percent": {"450 nm": 61, "550 nm": 66, "633 nm": 69, "650 nm": 69}, "permittivity_at_633_nm": {"ε1": -13, "ε2": 16}, "interband_ε2": {"0.5 eV": 87, "0.75 eV": 66, "1 eV": 41, "1.25 eV": 35, "1.5 eV": 24, "2 eV": 14, "3 eV": 5.8, "5 eV": 3.6}, "plasmonic_quality_−ε1/ε2_at_633_nm": 0.82, "colour_CIELAB": {"L*": 85, "a*": 0, "b*": 5, "C*": 5}, "sunlight_absorbed_by_an_opaque_piece_percent": 33, "daylight_through_a_10_nm_film_percent": 32, "width_of_hyperbolic_range_eV": 0.0, "absorption_of_a_small_sphere_in_water_um2_per_um3": {"400 to 700 nm": 27, "700 to 1350 nm": 4.4}, "mean_interband_ε2_from_800_to_2500_nm": 49}, "ground_state": {"method": "r²SCAN", "program": "dft", "energy_above_hull_meV_per_atom": 0, "magnetic_order": "none"}, "notes_on_the_results": {"notes": ["The free electrons' plasma energy is 3.44 eV (3.6 along a, 3.8 along b and 2.8 along c). The plasmon is given for light polarised along b, where the crystal conducts best. That polarisation's ε₁ first rises through zero at 0.46 eV, but with an ε₂ of 114 that is too damped to count as a plasmon. The lowest zero that is sharp, or has little loss, is the plasmon at 6.91 eV. By axis, the lowest plasmons are: none under 8 eV (a zero at 0.45 eV is too damped) along a, 6.91 eV (a zero at 0.46 eV is too damped) along b and 7.07 eV (a zero at 0.35 eV is too damped) along c.", "Up to 8 eV, the mean ε₂ of the transitions between bands has a local peak of 94 at 0.6 eV. For light polarised along b, the ε₂ of the transitions between bands is already over 1 at 0.3 eV, the lowest energy that is looked at, so no onset is given. A clear window, in which it stays under 1 just above the plasmon, is looked for only where the plasmon lies under 5 eV.", "At 633 nm, by axis, ε is −9.0 + 14i along a, −17 + 14i along b and −13 + 19i along c. Depending on the polarisation, it reflects 64% along a, 75% along b and 68% along c, a contrast of 12 points by the unrounded values.", "The absorption of a small sphere of it in water has no strong, clear peak between 0.5 and 5 eV, but rises to 128 μm² per μm³ by 5 eV. The sphere's plasmon needs ε₁ near −3.5 and a small ε₂.", "From 6.77 eV to 7.07 eV, ε₁ is negative for one polarisation and positive for another, and that is the widest of several such stretches. But to count as hyperbolic it has to be larger in size than ε₂ in both, and no such range is 0.05 eV wide. Within that stretch it comes nearest at 6.97 eV, where ε is 0.14 + 2.3i along a, 0.08 + 1.9i along b and −0.11 + 1.7i along c.", "The remaining notes are on the crystal's structure and ground state.", "Its volume ends 7% smaller than in the measured structure from which it began, which is beyond the usual error.", "Spin–orbit coupling takes the ground state's density of states at the Fermi level from 0.81 to 2.38 per eV per atom. So large a change may come from a sharp peak, and is then unreliable."]}, "run_times": {"this_property": ["r²SCAN single point with independent-particle optics (8 atoms, 360 k-points, 70 empty bands): 38 min on 4 vCPUs (AMD EPYC)."]}}